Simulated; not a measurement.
{"formula": "NaAc(CN2)2", "space_group": "I422", "property": "electric field gradients and quadrupole couplings", "method": {"name": "r²SCAN", "program": "dft", "known_error": "In our tests on 74 crystals, 83 quadrupole couplings of various elements lay typically 10% from the measured ones, and within 25% four times in five, though small ones can be far off."}, "notes": ["The gradients are for atoms at rest. Vzz is the tensor's principal value of largest size. A coupling is the size of eQVzz/h, for the isotope's tabulated quadrupole moment Q (Stone, IAEA, INDC(NDS)-0833, 2021).", "We haven't compared a gradient at Ac with measurement, so the known error doesn't cover it.", "The values leave out spin–orbit coupling.", "The remaining notes are on the crystal's structure and ground state.", "The gap in r²SCAN is typically 20 to 30% too narrow, by our tests."], "structure": {"cell": {"a": 5.78, "c": 6.566}, "sites": [["Na", "2a", 0, 0, 0], ["Ac", "2b", 0, 0, 0.5], ["C", "4d", 0, 0.5, 0.25], ["N", "8j", 0.3497, 0.8497, 0.25]], "relaxed_in": "r²SCAN", "starting_structure": "a calculated one from the Alexandria database"}, "values": {"sites": {"Na": {"Vzz_1e21_V_per_m2": 0.73, "asymmetry": 0.0, "Vzz_axis": "along c", "isotope": "23Na", "quadrupole_coupling_size_MHz": 1.85, "highest_NQR_line_MHz": 0.923}, "Ac": {"Vzz_1e21_V_per_m2": 2.2, "asymmetry": 0.0}, "C": {"Vzz_1e21_V_per_m2": -4.28, "asymmetry": 0.01}, "N": {"Vzz_1e21_V_per_m2": 0.87, "asymmetry": 0.64, "isotope": "14N", "quadrupole_coupling_size_MHz": 0.428, "highest_NQR_line_MHz": 0.389}}}, "ground_state": {"method": "r²SCAN", "program": "dft", "energy_above_hull_meV_per_atom": 5, "magnetic_order": "none"}, "run_times": {"this_property": ["r²SCAN single point with electric field gradients (8 atoms, 7×7×7 k-mesh): 15 s on 4 vCPUs (Intel Xeon)."]}}